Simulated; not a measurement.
{"reaction": "BH2(NHtBu) → BH + tBuNH2", "what": "Reductive elimination of H–NHtBu from (tert-butylamino)borane, in the gas", "ligands": {"NHtBu": "tert-butylamido"}, "about": "Each species is calculated as one uncharged molecule in vacuum, in its lowest form found, whatever its form in a real solid, liquid or vapour. Molecules are chosen to fill series, and some have never been made.", "series": ["Reductive elimination of H–NHtBu from MH2(NHtBu), in the gas", "Reductive elimination of H–X from BH2X, in the gas"], "method": {"program": "The DFT code, in Gaussian basis sets, with all electrons and scalar relativity (X2C).", "structures": "Shapes, conformers and spins were searched with the learned potential OrbMol-v2. The lowest few of each spin were then relaxed in PBE0-D3(BJ), which also gave the harmonic vibrations. That used x2c-TZVPPall on C and H, and the energies' basis on other atoms.", "energies": "Single points on those structures, each with a search for lower electronic states, in x2c-TZVPPall (quadruple zeta from K on) with added diffuse functions, and with no counterpoise correction. Open shells are unrestricted, and so is a singlet where that lowers it. Each species has the spin that is lowest in ωB97M-V, which is the main method. ωB97M(2) is a double hybrid.", "CCSD(T)": "On restricted Hartree–Fock orbitals, in x2c-TZVPPall, plus MP2's change on going to x2c-QZVPPall with added diffuse functions. Hf to Hg instead have cc-pwCVTZ-PP and cc-pwCVQZ-PP, with core potentials. The valence is correlated, with any shells just under it, and the rest is frozen. It isn't extrapolated to a complete basis.", "thermal_terms": "An ideal gas at 1 bar, of rigid rotors with PBE0-D3(BJ)'s unscaled harmonic vibrations. The entropy of modes under about 100 cm⁻¹ is damped by Grimme's formula. Only one conformer counts, so entropies and free energies of floppy molecules are rough. All the methods share these terms, and the spin–orbit shift.", "charges_and_bond_orders": "Intrinsic charges and spin populations come from the DFT code's own form of intrinsic atomic orbitals, and bond orders are Wiberg–Mayer indices in similar orbitals.", "spin_orbit_coupling": "Only degenerate radicals' first-order lowering is counted, from their PBE0 orbitals, or for a free atom from the DFT code's built-in PBE atom."}, "check_against_measurements": "This reaction counts as unchecked, as the check had too few cases like it. On 16 measured enthalpies of reductive elimination (of H2, CH4, SiH4 or a halogen, mostly from groups 13 and 14), ωB97M-V is off by a mean of 11 kJ/mol (3.7%), and passes the marks that were set beforehand.", "check_of_the_search": "Of 139 random reactions that were searched again, with 2.5 times the effort and other random starts, 0 of 263 species and 2 of 32 saddles came out over 4 kJ/mol lower. The largest fall in a barrier was 41 kJ/mol (13%). The reaction enthalpies moved by a mean of 0.1 kJ/mol (0.04%). That leaves out 1 whose repeat hadn't ended.", "doubts": ["Some of these results are doubtful; see the notes after them."], "products_less_reactants": {"enthalpy_at_298_K_kJ_per_mol": {"ωB97M-V": 499.3, "PBE0-D3(BJ)": 519.8, "r²SCAN-D4": 520.7, "ωB97M(2)": 504.5, "CCSD(T)": 480.1}, "agreement": "The 5 values agree on its sign. They span 41 kJ/mol, or 8% of ωB97M-V's.", "its_parts_kJ_per_mol": {"ωB97M-V electronic energy": 512.5, "spin–orbit shift": 0.0, "PBE0-D3(BJ) zero-point energy": -19.2, "heating to 298 K": 6.0}, "PBE0-D3(BJ)_entropy_at_298_K_J_per_mol_K": 149, "ωB97M-V_Gibbs_energy_at_1_bar_kJ_per_mol": {"298 K": 455, "500 K": 424, "700 K": 392}, "D3(BJ)_dispersion's_part_of_PBE0's_value_kJ_per_mol": 5.8}, "barrier": {"path": "One step, in the reactant's spin, in which a hydrogen moves from the centre to the ligand, which leaves. No other mechanism was searched, and one may be faster.", "search": "It's the lowest found in 24 tries with the learned potential OrbMol-v2, refined in PBE0-D3(BJ). Only the potential's own saddle, which lies close by, was followed downhill to both sides.", "check_against_measurements": "This reaction counts as unchecked, as the check had too few cases like it. A check on 9 measured activation energies (of β-hydride elimination from alkyls of B, Al and Ga, and of the decay of SiH4, Si2H6 and GeH4) missed its marks, as only 5 gave a saddle in PBE0. With ωB97M-V added for such saddles, 9 of the same cases give one, and ωB97M-V is off by a mean of 10 kJ/mol (6.3%), and most on Si2H6, whose saddle lies under its products. Its changes between like molecules are 83% off, and too few are clear for a verdict.", "notes": ["In enthalpy the saddle lies below the separate products, so parting those takes more than this barrier."], "from_the_separate_reactants_to_the_saddle_without_tunnelling": {"enthalpy_at_298_K_kJ_per_mol": {"ωB97M-V": 433.3, "PBE0-D3(BJ)": 429.2, "r²SCAN-D4": 425.8, "ωB97M(2)": 440.5, "CCSD(T)": 432.3}, "agreement": "The 5 values agree on its sign. They span 15 kJ/mol, or 3% of ωB97M-V's.", "its_parts_kJ_per_mol": {"ωB97M-V electronic energy": 445.6, "spin–orbit shift": 0.0, "PBE0-D3(BJ) zero-point energy": -12.5, "heating to 298 K": 0.2}, "PBE0-D3(BJ)_entropy_at_298_K_J_per_mol_K": 7, "ωB97M-V_Gibbs_energy_at_1_bar_kJ_per_mol": {"298 K": 431, "500 K": 429, "700 K": 427}, "D3(BJ)_dispersion's_part_of_PBE0's_value_kJ_per_mol": -2.0}, "saddle_in_PBE0-D3(BJ)": {"imaginary_wavenumber_cm⁻¹": 1389, "breaking": [{"bond": "B–H", "length_Å": 1.503, "order": 0.38}, {"bond": "B–N", "length_Å": 1.507, "order": 1.13}], "forming": [{"bond": "N–H", "length_Å": 1.165, "order": 0.52}], "moving_hydrogen's_intrinsic_charge_e": 0.27, "centre's_intrinsic_charge_e": -0.33, "atoms_Å": "B 0.000 0.000 0.000; H -0.562 -1.394 0.055; H 1.063 0.261 0.523; C -0.407 0.267 3.175; C -0.549 -1.069 2.466; C 0.739 -1.866 2.549; C -1.723 -1.865 3.007; N -0.823 -0.767 1.002; H 0.381 0.859 2.705; H -0.140 0.113 4.222; H -1.339 0.835 3.140; H 1.556 -1.321 2.074; H 0.634 -2.836 2.059; H 1.002 -2.038 3.593; H -2.655 -1.300 2.925; H -1.839 -2.808 2.470; H -1.571 -2.096 4.063; H -1.819 -0.758 0.810"}}, "rates": {"method": "Transition-state theory for this one path, with no tunnelling or recrossing. It's capped where the step or its reverse would outrun the collisions of hard spheres 5 Å across. It's the forward rate alone, in the high-pressure limit, so a small molecule at a reactor's pressure can be far slower, and a surface far faster. The rates aren't checked against measurements, and an error of 10 kJ/mol changes one 8-fold at 300 °C. The methods share their entropies, whose error can be tenfold too, and isn't in the spread.", "200 °C": {"log10_of_the_rate_per_s": {"ωB97M-V": -37.1, "PBE0-D3(BJ)": -39.4, "r²SCAN-D4": -39.5, "ωB97M(2)": -37.7, "CCSD(T)": -35.0}, "spread_across_methods_in_powers_of_ten": 4.5, "in_ωB97M-V": {"set_by": "the products' parting", "ΔH_kJ_per_mol": 500, "log10_of_the_prefactor_of_exp(−ΔH/RT)_per_s": 18.1}}, "300 °C": {"log10_of_the_rate_per_s": {"ωB97M-V": -27.5, "PBE0-D3(BJ)": -29.4, "r²SCAN-D4": -29.5, "ωB97M(2)": -28.0, "CCSD(T)": -25.9}, "spread_across_methods_in_powers_of_ten": 3.6, "in_ωB97M-V": {"set_by": "the products' parting", "ΔH_kJ_per_mol": 501, "log10_of_the_prefactor_of_exp(−ΔH/RT)_per_s": 18.1}}, "400 °C": {"log10_of_the_rate_per_s": {"ωB97M-V": -20.8, "PBE0-D3(BJ)": -22.3, "r²SCAN-D4": -22.4, "ωB97M(2)": -21.2, "CCSD(T)": -20.0}, "spread_across_methods_in_powers_of_ten": 2.5, "in_ωB97M-V": {"set_by": "the products' parting", "ΔH_kJ_per_mol": 500, "log10_of_the_prefactor_of_exp(−ΔH/RT)_per_s": 18.1}}}, "species": [{"species": "BH2(NHtBu)", "name": "(tert-butylamino)borane", "formula": "C4H12BN", "spin": "singlet", "starts_relaxed": {"by the learned potential": 32, "by DFT, until clearly higher": 2}, "in_PBE0-D3(BJ)": {"bonds_to_the_centre": [{"ligand": "H", "count": 2, "distances_Å": {"B–H": 1.194}, "bond_order": 0.97, "relaxed_force_constant_N_per_m": 375, "ligand's_intrinsic_charge_e": 0.0}, {"ligand": "NHtBu", "count": 1, "distances_Å": {"B–N": 1.384}, "bond_order": 1.5, "relaxed_force_constant_N_per_m": 688, "ligand's_intrinsic_charge_e": 0.03}], "angles_degrees": {"H–B–H": [121], "H–B–N": [117, 121]}, "centre's_charge_e": {"intrinsic": -0.04, "Bader": 1.98}, "dipole_moment_D": 2.12, "highest_filled_level_eV": -7.78, "orbital_gap_eV": 7.53, "zero_point_energy_kJ_per_mol": 423.3, "entropy_at_298_K_J_per_mol_K": 347, "strongest_harmonic_infrared_bands_[cm⁻¹,km/mol]": [[1489, 54], [1537, 75], [2577, 133], [2659, 131], [3138, 60]], "atoms_Å": "B 0.000 0.000 0.000; H 0.304 -1.069 -0.436; H -1.135 0.258 0.281; C 2.703 2.130 -1.024; C 2.391 1.010 -0.034; C 2.869 -0.318 -0.594; C 3.088 1.290 1.296; N 0.947 0.989 0.198; H 3.778 2.209 -1.193; H 2.352 3.093 -0.643; H 2.213 1.943 -1.980; H 2.387 -0.544 -1.546; H 2.660 -1.138 0.094; H 3.947 -0.272 -0.757; H 2.875 0.496 2.014; H 2.745 2.236 1.723; H 4.169 1.356 1.160; H 0.624 1.871 0.569"}}, {"species": "BH", "name": "boron monohydride", "formula": "HB", "spin": "singlet", "spins_tried": ["singlet", "triplet"], "starts_relaxed": {"by the learned potential": 18, "by DFT, until clearly higher": 2}, "in_PBE0-D3(BJ)": {"bonds_to_the_centre": [{"ligand": "H", "count": 1, "distances_Å": {"B–H": 1.234}, "bond_order": 1.0, "relaxed_force_constant_N_per_m": 301, "ligand's_intrinsic_charge_e": 0.01}], "centre's_charge_e": {"intrinsic": -0.01, "Bader": 0.68}, "dipole_moment_D": 1.41, "highest_filled_level_eV": -6.81, "orbital_gap_eV": 4.51, "zero_point_energy_kJ_per_mol": 14.1, "entropy_at_298_K_J_per_mol_K": 172, "strongest_harmonic_infrared_bands_[cm⁻¹,km/mol]": [[2352, 261]], "atoms_Å": "B 0.000 0.000 0.000; H -0.679 0.553 0.870"}}, {"species": "tBuNH2", "name": "tert-butylamine", "formula": "C4H11N", "smiles": "CC(C)(C)N", "spin": "singlet"}], "notes_on_the_results": {"doubts": ["The DFT code warned of the saddle in ωB97M-V (changed spin), so that method's value is less sure.", "The DFT code warned of the saddle in ωB97M(2) (changed spin), so that method's value is less sure.", "The DFT code warned of the saddle in r²SCAN-D4 (changed spin, unstable start), so that method's value is less sure.", "The DFT code warned of BH in r²SCAN-D4 (unstable start), so that method's value is less sure."]}, "run_times": ["search over shapes, conformers and spins, with the learned potential OrbMol-v2, 3 runs (2 to 18 atoms): 12 to 60 s each on 4 vCPUs (AMD EPYC, Intel Xeon).", "PBE0-D3(BJ) relaxations and vibrations, in the DFT code (18 atoms): 53 s on 8 vCPUs (AMD EPYC).", "single points in four functionals, with PBE0's charges and bond orders, in the DFT code, 2 runs (18 atoms): 72 to 140 s each on 8 vCPUs (AMD EPYC).", "PBE0-D3(BJ) relaxations and vibrations, in the DFT code, 2 runs (2 to 16 atoms): 19 to 31 s each on 4 vCPUs (AMD EPYC).", "single points in four functionals, with PBE0's charges and bond orders, in the DFT code, 2 runs (2 to 16 atoms): 21 to 60 s each on 4 vCPUs (AMD EPYC).", "CCSD(T) in a triple-zeta basis, and MP2 in a quadruple-zeta one, in the DFT code, 3 runs (16 to 18 atoms): 29 to 133 s each on 16 vCPUs (AMD EPYC).", "CCSD(T) in a triple-zeta basis, and MP2 in a quadruple-zeta one, in the DFT code (2 atoms): 8 s on 4 vCPUs (AMD EPYC).", "search for the saddle point, with the learned potential OrbMol-v2 (18 atoms): 219 s on 4 vCPUs (AMD EPYC).", "PBE0-D3(BJ) saddle search and vibrations, in the DFT code (18 atoms): 147 s on 8 vCPUs (AMD EPYC)."]}